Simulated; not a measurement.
{"formula": "NaEuAsS4", "space_group": "Ama2", "property": "orbital make-up of the electronic states", "method": {"name": "r²SCAN, with Löwdin's projections of the states", "program": "our DFT code", "known_error": "In our tests on 61 crystals, our DFT code and VASP agreed within 0.05 eV on a centre and 1 point on a share nine times in ten, but another choice of orbitals often changes a share by 10 to 60% of itself, and typically moves a centre by 0.1 eV, or by 0.3 for an early metal's d and 0.7 for a metal's p."}, "notes": ["Our DFT code projects the states on free atoms' orbitals, made orthogonal by Löwdin's method, and our own script averages over energy, so counts and shares are approximate.", "A shell's centre is the mean energy of the middle 80% of its filled states, over all its element's atoms, and its marks are the means around their 10% and 90% points. Its count includes its share of the bonds, so a formally empty shell has one too.", "Energies are from the valence-band top, and states are counted down to −12 eV, or −17 for Eu 5d, As 4s, As 4p and S 3p. A shell may have gaps between its marks, so its centre is a mean and needn't be a level. Weight in a distant band can pull a mark far out, and the centre too.", "The shares of the highest filled and the lowest empty state are means over any states that are degenerate with them. Those within 0.3 eV can differ, since a flatter band nearby can outweigh that state.", "The rest of the states lies in shells that aren't named, such as most elements' outer s, or in no orbital, as between the atoms. Most metals' empty p shells aren't projected on, so their neighbours' counts and shares take in part of that weight.", "The d shell of Eu is wide enough to take in part of the neighbours' states, so its weight in the filled states can be too high.", "These states are calculated without spin–orbit coupling, which would split Eu 4f.", "The remaining notes are on the crystal's structure and ground state.", "r²SCAN can make the volume of a compound of divalent Eu 5% too small.", "r²SCAN puts europium's filled 4f states too high, so the real gap may be much wider than r²SCAN's.", "r²SCAN can choose the wrong magnetic order, or give one to a crystal that really has none."], "structure": {"cell": {"a": 9.979, "b": 9.964, "c": 6.784}, "sites": [["Na", "4b", 0.25, 0.1871, 0], ["Eu", "4a", 0, 0, 0.449], ["As", "4b", 0.25, 0.2836, 0.4741], ["S", "4b", 0.25, 0.0892, 0.6277], ["S", "4b", 0.25, 0.4353, 0.7102], ["S", "8c", 0.0688, 0.2847, 0.2927]], "relaxed_in": "r²SCAN", "starting_structure": "a measured one from the Crystallography Open Database"}, "values": {"filled_shells": {"Eu 5d": {"electrons_per_atom": 1.3, "centre_eV": null, "lower_mark_eV": null, "upper_mark_eV": -2.6}, "Eu 4f": {"electrons_per_atom": 6.9, "centre_eV": -0.12, "lower_mark_eV": -0.2, "upper_mark_eV": 0.0}, "As 4s": {"electrons_per_atom": 1.4, "centre_eV": -14.07, "lower_mark_eV": -16.9, "upper_mark_eV": -8.9}, "As 4p": {"electrons_per_atom": 2.7, "centre_eV": null, "lower_mark_eV": null, "upper_mark_eV": -5.3}, "S 3p": {"electrons_per_atom": 4.6, "centre_eV": -3.73, "lower_mark_eV": -6.7, "upper_mark_eV": -2.4}}, "shares_within_0.3_eV_of_the_valence_band_top_percent": {"Eu 4f": 97, "S 3p": 2, "As 4s": 1}, "shares_within_0.3_eV_of_the_conduction_band_bottom_percent": {"S 3p": 45, "Eu 4f": 22, "As 4s": 20, "Eu 5d": 7, "As 4p": 1, "the rest": 5}, "shares_of_the_highest_filled_state_percent": {"Eu 4f": 97, "S 3p": 2, "Eu 5d": 1}, "shares_of_the_lowest_empty_state_percent": {"Eu 4f": 55, "S 3p": 25, "As 4s": 12, "Eu 5d": 5, "As 4p": 1, "the rest": 3}}, "ground_state": {"method": "r²SCAN", "program": "our DFT code", "energy_above_hull_meV_per_atom": 14, "magnetic_order": "antiferromagnetic"}, "notes_on_the_results": {"notes": ["Part of Eu 5d lies far down, among the s bands, which pull its lower mark down to −14.4 eV, and can pull its centre too, which comes out at −5.76 eV, so neither is given as a value.", "Part of As 4p lies far down, among the s bands, which pull its lower mark down to −14.1 eV, and can pull its centre too, which comes out at −8.24 eV, so neither is given as a value."]}, "run_times": {"this_property": ["Our DFT code, r²SCAN single point with density of states (28 atoms, 45 k-points, 288-point k-mesh for the density of states, spin-polarised): 9.0 min on 16 vCPUs (AMD EPYC)."]}}